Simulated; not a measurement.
{"formula": "CsVI3", "space_group": "P6_3/mmc", "property": "effective masses", "method": {"name": "r²SCAN+U+rVV10 without spin–orbit coupling or phonons, as the bare bands' conductivity masses, averaged over each edge's carriers at 300 K", "program": "The DFT code and BoltzTraP2 26.3.1"}, "notes": ["A carrier's mass is the harmonic mean over directions.", "The distance to the next band is the least at one k-point, among the states within 0.1 eV of the edge.", "The masses are averaged over magnetic domains.", "Spin–orbit coupling on its heavy atoms can change the masses markedly.", "Spin–orbit coupling splits a degenerate valence top, and can make the holes' density-of-states mass lighter.", "The moments are held in their order, which a real crystal may have lost at 300 K. Another order, even of nearly the same energy, can halve or double a heavy mass.", "These masses can depend strongly on the U, and with the same U two codes differed by a quarter in one of our tests. Real carriers in such a crystal may hop as small polarons, which are left out.", "The remaining notes are on the crystal's structure and ground state.", "In our tests on five chlorides and bromides, the gap in r²SCAN with a U was up to 1.5 eV too narrow.", "r²SCAN+U+rVV10 can choose the wrong magnetic order, or give one to a crystal that really has none."], "caution": "Some of these results are doubtful; see the notes after them.", "values": {"electron_mass_mₑ": 3.5, "electron_masses_by_direction_mₑ": {"in the ab plane": 3.6, "along c": 3.3}, "electron_density_of_states_mass_mₑ": 3.3, "effective_density_of_conduction_states_at_300_K_per_cm3": 1.5e+20, "distance_to_the_next_conduction_band_of_its_spin_eV": 0.0, "hole_mass_mₑ": 4.6, "hole_masses_by_direction_mₑ": {"in the ab plane": 7.1, "along c": 2.6}, "hole_density_of_states_mass_mₑ": 6.8, "effective_density_of_valence_states_at_300_K_per_cm3": 4.4e+20, "distance_to_the_next_valence_band_of_its_spin_eV": 0.0}, "structure": {"cell": {"a": 8.11, "c": 6.765}, "sites": [["Cs", "2c", "1/3", "2/3", 0.25], ["V", "2a", 0, 0, 0], ["I", "6h", 0.8358, 0.6716, 0.25]], "relaxed_in": "r²SCAN+U+rVV10 (U = 1 eV on V)", "starting_structure": "a measured one from the Crystallography Open Database"}, "ground_state": {"method": "r²SCAN+U+rVV10", "program": "dft", "energy_above_hull_meV_per_atom": 0, "magnetic_order": "antiferromagnetic"}, "notes_on_the_results": {"notes": ["Two bands of one spin meet at the valence top.", "The magnetic cell is twice as large as the crystal's primitive cell. That folds the bands, so the next band can be the same one, brought from another wavevector."], "on_the_method": {"known_error": "We have no test on magnets or on bands as narrow as its electrons' and holes', whose masses depend strongly on the functional and the U, and whose real carriers often hop as small polarons."}}, "run_times": {"this_property": ["r²SCAN+U+rVV10 single point with band energies, 6 runs (20 atoms, 48 k-points, spin-polarised): from 18 s (bands at 1 k-point) to 3.8 min (bands at 320 k-points) on 16 vCPUs (AMD EPYC), summing to 13 min.", "BoltzTraP2, band interpolation and Boltzmann transport (20 atoms, 20 bands, 396 irreducible k-points): 5 s on 4 vCPUs (Intel Xeon).", "Together these used 3.4 vCPU-hours."]}}